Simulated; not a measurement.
{"formula": "NaAcPo2", "space_group": "R-3m", "property": "refractive index and optical absorption", "method": {"name": "r²SCAN+rVV10 by independent particles, moved to HSE06's gap, without excitons, local fields, phonons or spin–orbit coupling", "program": "dft", "known_error": "In our tests on 54 crystals with direct gaps over 1.2 eV, it missed the refractive index measured below the gap by 3% on average, while Abbe numbers were about a quarter too high, and absorption near the edge was often only half the measured."}, "notes": ["The onsets share the error of HSE06's gap. We have no test against measurement on compounds of Po or At, and in our tests on 56 of Tl, Pb or Bi, HSE06 without spin–orbit coupling missed the measured gap by 0.5 eV on average, and was usually too wide.", "The remaining notes are on the crystal's structure and ground state.", "Nearly all the compounds of Po from which the hull is built are copies of like elements' compounds, so a missing competing phase is likelier than usual.", "Without spin–orbit coupling, the gap in r²SCAN+rVV10 of a compound of Pb, Bi or Po can be far wider than the real one, as it is in PbTe and Bi₂Te₃.", "With spin–orbit coupling a gap in r²SCAN+rVV10 is usually too narrow, so it needn't be nearer the real one than the gap without."], "caution": "Some of these results are doubtful; see the notes after them.", "values": {"refractive_index_at_long_wavelengths": 2.73, "electronic_permittivity": 7.43, "refractive_index_at_589_nm": 3.24, "refractive_index_at_589_nm_by_polarisation": {"across c": 3.3, "along c": 3.11}, "birefringence_at_long_wavelengths": 0.113, "birefringence_at_589_nm": 0.193, "abbe_number": null, "onset_of_direct_absorption_at_1_per_μm_eV": 2.39, "onset_above_band_gap_eV": 0.46, "onset_of_direct_absorption_at_10_per_μm_eV": 2.52, "direct_absorption_at_589_nm_per_μm": 0, "efficiency_of_an_ideal_solar_cell_0.5_μm_thick_by_direct_absorption_percent": 11.8}, "structure": {"cell": {"a": 4.834, "c": 22.855}, "sites": [["Na", "3a", 0, 0, 0], ["Ac", "3b", 0, 0, 0.5], ["Po", "6c", 0, 0, 0.2521]], "relaxed_in": "r²SCAN+rVV10", "starting_structure": "a guess, made by putting other elements into a structure that learned potentials had estimated from like compounds, and scaling its cell"}, "ground_state": {"method": "r²SCAN+rVV10", "program": "dft", "energy_above_hull_meV_per_atom": 0, "magnetic_order": "none"}, "notes_on_the_results": {"notes": ["Every transition is moved up by 0.02 eV, which makes the least direct gap 2.29 eV, as in HSE06. The band gap in HSE06 is 1.93 eV, and without phonons nothing is absorbed between the two.", "The transition across r²SCAN+rVV10's least direct gap, at Γ, is allowed: its Kane energy 2|p|²/m is 4.12 eV, as a mean over polarisations (0.00 across c and 12 along c). Another strong transition lies only 0.14 eV higher, and isn't counted.", "The polarisations' onsets lie close together: their spread, from where one reaches 1 per μm to where all do, is 0.07 eV.", "Up to 9 eV, the mean ε₂, smoothed by 0.1 eV, has peaks of 11 at 2.9 eV and 12 at 4.9 eV.", "The mean index rises by 0.9321 from 656 to 486 nm, for an Abbe number of 2.4, which doesn't count, since the crystal absorbs at or near those wavelengths.", "Sunlight (AM1.5G) offers 16.3 mA/cm² above the band gap of 1.93 eV, of which a film 500 nm thick on a mirror, with no reflection at its front, absorbs 8.0 by direct transitions. With only the radiative loss of a perfect absorber with that gap, a film's efficiency would be 11.8%. With so indirect a gap a real film also absorbs with a phonon's help, as silicon does, and could be far more efficient.", "Spin–orbit coupling, which is left out, narrows the least direct gap by 0.75 eV, and may move the onsets by as much. The absorption at 589 nm could then be much stronger. A solar cell's efficiency could be far from this one.", "The remaining notes are on the crystal's structure and ground state.", "The crystal's relaxation moved far from the starting structure."]}, "run_times": {"this_property": ["HSE06 single point with band energies (4 atoms, 64 k-points, bands at 4 k-points): 16 s on 16 vCPUs (AMD EPYC).", "r²SCAN+rVV10 single point with independent-particle optics, 2 runs (4 atoms, 108 k-points): 15 s (1 k-point for the optics, 22 empty bands) and 4.2 min (39 empty bands, k·p interpolation between the k-points) on 4 vCPUs (Intel Xeon).", "Together these used 22 vCPU-minutes."]}}